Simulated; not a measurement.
{"formula": "CsCrH3", "space_group": "P6_3/mmc", "property": "altermagnetism and spin splitting", "method": {"name": "r²SCAN", "program": "dft", "known_error": "Its classing of a given order agreed with a second analysis for all 137 antiferromagnets in our tests, so it is as sure as the calculated order and structure."}, "notes": ["These values belong to the calculated collinear order, which may well not be the real one, and another order would have others.", "The remaining notes are on the crystal's structure and ground state.", "A non-collinear magnetic order, of which none was calculated, may be lower.", "r²SCAN can give a metal moments that are too large, or that the real one lacks, and can choose the wrong order.", "r²SCAN puts the magnetic metals Cr, Fe and Co too low in energy beside many of their compounds, so this crystal's energy above the hull may be too high."], "caution": "The crystal's structure or ground state is in some doubt; see the notes after the results.", "values": {"is_altermagnet": false, "largest_spin_moment_within_a_sphere_μB": 2.83}, "structure": {"cell": {"a": 6.326, "c": 5.309}, "sites": [["Cs", "2c", "1/3", "2/3", 0.25], ["Cr", "2a", 0, 0, 0], ["H", "6h", 0.8787, 0.7574, 0.25]], "relaxed_in": "r²SCAN", "starting_structure": "a calculated one, made by putting other elements into a structure from the Materials Project or the Crystallography Open Database and relaxing it with the learned potential PET-OMat"}, "ground_state": {"method": "r²SCAN", "program": "dft", "energy_above_hull_meV_per_atom": 18, "magnetic_order": "antiferromagnetic", "kind_of_order_is_decided_in_this_method": false}, "notes_on_the_results": {"notes": ["In the calculated order, spins are parallel out to 5.31 Å, and opposed in 2/3 of the Cr–Cr pairs at 6.33 Å and in 2/3 at 6.86 Å. The real crystal's pattern can be another.", "It isn't an altermagnet, since a translation takes one spin's atoms to the other's, which makes the two spins' bands the same at every k-point. None of the orders that were searched is one.", "The remaining notes are on the crystal's structure and ground state.", "The magnetic order is undecided, since the lowest states are too close to rank with confidence.", "The ground state's bands, in r²SCAN, touch or overlap only slightly, and that functional can close a real gap."]}}